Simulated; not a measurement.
{"material": "amorphous Al₆₀Zr₄₀ oxide", "family": "amorphous high-κ oxides", "design": {"base": "Al", "second": "Zr", "second_percent": 40, "third": null, "third_percent": 0, "fourth": null, "fourth_percent": 0, "nitrogen": 0}, "nominal_atomic_percent": {"Al": 22.22, "O": 62.96, "Zr": 14.81}, "method": "One cell of this glass, which learned potentials quenched from the melt and DFT then relaxed. One cell's values scatter about the glass's. Springs kept the hot anions from pairing. So fast a quench leaves more disorder than a real glass has, and the composition may really crystallise or unmix. VASP then calculated the cells in r²SCAN+rVV10 at one k-point, without spin. A cell counts as relaxed if no force is over 0.15 eV/Å. A learned potential proposes how the ions follow a strain or a field, and directions in which it slides are pinned. That can leave one cell's modulus a fifth too high. The moduli are Voigt's averages, an upper bound. Neighbours are counted within 1.32 times the cation's usual distance to its three nearest anions, and their means are over the cations. The mean bond length averages each kind of bond's median. The formation energy is from the elements' crystals and molecules, whose runs had their own cutoff and k-meshes, with no correction. The electrons' responses are plain r²SCAN's. The spectrum is of independent electrons on a finer mesh, with the empty bands raised by HSE06's shift. Tauc's line is fitted where α is 30,000 to 200,000 per cm, and no gap is given where it ends well below the cells' lowest transitions. The index is at 633 nm, from ε∞ in a finite field, with that spectrum's dispersion.", "check_against_measurements": {"summary": "Against measurements on dense films and bulk glasses of oxides and oxynitrides, this method's mean error, and its root-mean-square error in a change, were: density 1% low and 5% (45 cases); Young's modulus 18% low and 21% (29 cases); index 1% high and 3% (34 cases); dielectric constant κ 3% low and 37% (76 cases); Tauc gap 13% low and 23% (31 cases, and 1 with no value). Over amorphous materials of all sorts, they were 1% high and 2% for 50 bond lengths, and 1% high and 13% for 53 coordination numbers. No formation energy or thermal conductivity was compared.", "properties": {"density": {"bar": "met", "least_change_taken_as_resolved": "12%"}, "Young's modulus": {"bar": "missed, with an error in a change of 21% (23% among films), against a bar of 11% and 64% for predicting no change", "least_change_taken_as_resolved": "26%"}, "refractive index": {"bar": "missed, with an error in a change of 4.1% among films, against a bar of 3.5% and 19% for predicting no change", "least_change_taken_as_resolved": "7%"}, "dielectric constant κ": {"bar": "missed, with an error in a change of 37% (45% among films), against a bar of 15% and 90% for predicting no change", "least_change_taken_as_resolved": "57%"}, "Tauc gap": {"bar": "missed, with an error in a change of 23%, against a bar of 9% and 39% for predicting no change", "least_change_taken_as_resolved": "26%"}, "mean bond length": {"bar": "missed, with an error in a change of 2.7% among films, against a bar of 2% and 22% for predicting no change", "least_change_taken_as_resolved": "4%"}, "mean coordination number": {"bar": "missed, with an error in a change of 13% (15% among films), against a bar of 10% and 69% for predicting no change", "least_change_taken_as_resolved": "17%"}}}, "known_limit": "In the comparison with measurements, five of nine films with much La or Zr had a calculated κ of 1.6 to 1.8 times the measured one, though two of LaLuO₃ had a third too little. So a rise in κ that comes from adding either may not be real.", "atoms_in_the_cell": {"Al": 22, "O": 63, "Zr": 15}, "density_g_per_cm3": 4.388, "youngs_modulus_gpa": 154.39, "mean_coordination": 5.595, "mean_bond_length_angstrom": 1.977, "formation_energy_ev_per_atom": -3.392, "static_dielectric_constant": 16.502, "refractive_index": 1.941, "tauc_gap_ev": 5.454, "bulk_modulus_gpa": 118.805, "shear_modulus_gpa": 60.148, "electronic_dielectric_constant": 3.669, "hse06_gap_between_levels_at_gamma_ev": 5.018, "failures": [], "structure_from_the_learned_potential": {"cubic_cell_side_angstrom": 10.407, "positions_angstrom": {"Al": [[3.739, 6.355, 2.392], [1.901, 8.621, 0.507], [2.493, 9.309, 7.634], [2.299, 1.872, 7.587], [0.972, 3.788, 9.254], [5.995, 5.583, 9.562], [6.305, 5.918, 2.015], [6.563, 3.107, 8.933], [4.526, 3.796, 6.423], [1.915, 1.086, 4.792], [4.266, 7.604, 10.233], [2.052, 8.56, 3.571], [9.661, 9.612, 0.545], [1.662, 1.308, 0.325], [4.225, 3.674, 3.7], [6.228, 2.008, 1.176], [5.402, 8.228, 4.006], [8.794, 5.439, 3.98], [3.336, 0.888, 2.432], [6.064, 5.407, 5.012], [9.887, 7.556, 2.452], [1.468, 7.247, 6.332]], "O": [[9.678, 4.161, 9.284], [3.111, 7.729, 6.892], [7.732, 1.013, 1.571], [10.356, 0.703, 1.113], [1.192, 1.914, 6.192], [0.862, 8.587, 7.367], [2.291, 2.294, 1.761], [4.771, 5.785, 0.944], [2.934, 4.72, 2.581], [8.594, 10.147, 9.605], [4.884, 9.106, 5.464], [0.034, 4.745, 4.079], [2.705, 10.39, 6.085], [3.084, 8.683, 9.384], [1.189, 7.633, 4.696], [6.405, 7.222, 5.124], [7.397, 3.255, 0.247], [9.417, 10.026, 4.085], [8.753, 9.901, 6.865], [7.779, 4.984, 5.407], [0.591, 2.07, 9.553], [3.051, 4.077, 5.199], [5.41, 8.968, 0.149], [5.037, 0.598, 1.723], [2.248, 10.298, 3.496], [3.9, 2.182, 6.921], [4.965, 6.781, 8.875], [8.959, 7.221, 3.902], [5.117, 4.031, 9.567], [6.675, 0.888, 6.178], [4.885, 10.157, 7.851], [7.323, 4.93, 8.571], [8.671, 8.605, 1.553], [9.481, 3.626, 6.614], [5.055, 3.145, 2.012], [5.143, 5.491, 3.437], [5.996, 1.365, 9.75], [8.971, 7.311, 6.588], [8.171, 2.366, 4.178], [7.781, 5.121, 2.57], [0.716, 5.716, 6.818], [0.411, 8.791, 9.984], [0.736, 2.245, 3.775], [2.975, 7.322, 1.028], [7.087, 6.213, 0.402], [0.958, 8.447, 2.125], [2.622, 10.291, 0.905], [10.19, 5.956, 1.689], [3.313, 2.076, 9.996], [8.018, 2.04, 8.319], [9.725, 3.228, 1.423], [6.876, 8.458, 7.746], [1.95, 3.631, 7.852], [5.591, 3.534, 4.907], [6.009, 7.637, 2.391], [2.315, 0.42, 8.593], [6.701, 9.544, 3.735], [3.693, 1.748, 4.069], [6.068, 3.26, 7.249], [3.677, 7.789, 3.482], [4.993, 5.569, 6.441], [9.284, 6.68, 9.174], [1.735, 4.437, 0.272]], "Zr": [[4.195, 0.208, 9.768], [9.496, 8.5, 8.238], [7.653, 2.802, 6.048], [8.994, 5.466, 7.497], [7.008, 0.047, 8.026], [8.791, 5.176, 0.446], [6.697, 9.434, 1.704], [0.932, 3.975, 2.356], [9.379, 1.32, 3.118], [4.665, 0.658, 5.77], [3.683, 3.821, 0.595], [8.258, 8.768, 5.186], [9.02, 1.974, 10.155], [5.156, 7.59, 6.942], [1.041, 3.937, 5.812]]}}, "structure_relaxed_by_dft": {"cubic_cell_side_angstrom": 10.397, "positions_angstrom": {"Al": [[3.741, 6.358, 2.395], [1.898, 8.615, 0.497], [2.481, 9.289, 7.61], [2.29, 1.907, 7.656], [0.969, 3.825, 9.248], [5.985, 5.573, 9.556], [6.305, 5.912, 2.013], [6.558, 3.105, 8.918], [4.506, 3.782, 6.426], [1.915, 1.079, 4.804], [4.264, 7.592, 10.229], [2.05, 8.558, 3.565], [9.654, 9.603, 0.545], [1.659, 1.315, 0.325], [4.22, 3.667, 3.698], [6.225, 2.007, 1.174], [5.399, 8.224, 4.001], [8.786, 5.429, 3.985], [3.335, 0.891, 2.432], [6.055, 5.393, 5.009], [9.882, 7.557, 2.468], [1.458, 7.227, 6.311]], "O": [[9.663, 4.158, 9.274], [3.103, 7.702, 6.879], [7.735, 1.02, 1.567], [10.356, 0.711, 1.095], [1.219, 1.904, 6.224], [0.857, 8.566, 7.341], [2.296, 2.298, 1.754], [4.768, 5.783, 0.936], [2.935, 4.717, 2.585], [8.576, 10.133, 9.603], [4.9, 9.087, 5.473], [0.026, 4.734, 4.084], [2.706, 10.329, 6.049], [3.079, 8.664, 9.369], [1.185, 7.601, 4.667], [6.394, 7.203, 5.117], [7.395, 3.251, 0.239], [9.411, 10.015, 4.081], [8.749, 9.9, 6.865], [7.769, 4.977, 5.409], [0.614, 2.09, 9.522], [3.045, 4.072, 5.193], [5.405, 8.959, 0.146], [5.026, 0.604, 1.715], [2.235, 10.295, 3.483], [3.875, 2.166, 6.922], [4.962, 6.775, 8.868], [8.937, 7.21, 3.902], [5.11, 4.019, 9.556], [6.667, 0.874, 6.158], [4.883, 10.145, 7.843], [7.305, 4.918, 8.554], [8.668, 8.602, 1.562], [9.466, 3.61, 6.605], [5.052, 3.144, 2.006], [5.138, 5.482, 3.431], [5.985, 1.369, 9.746], [8.956, 7.306, 6.577], [8.179, 2.367, 4.165], [7.777, 5.109, 2.569], [0.696, 5.707, 6.806], [0.41, 8.785, 9.963], [0.748, 2.251, 3.799], [2.975, 7.324, 1.04], [7.086, 6.205, 0.4], [0.953, 8.453, 2.115], [2.617, 10.286, 0.897], [10.19, 5.957, 1.7], [3.293, 2.085, 9.953], [8.01, 2.038, 8.304], [9.732, 3.224, 1.42], [6.881, 8.448, 7.738], [1.952, 3.67, 7.851], [5.586, 3.53, 4.904], [6.0, 7.627, 2.386], [2.311, 0.401, 8.574], [6.687, 9.539, 3.723], [3.694, 1.749, 4.064], [6.049, 3.236, 7.239], [3.676, 7.793, 3.487], [4.987, 5.551, 6.441], [9.263, 6.668, 9.169], [1.734, 4.45, 0.28]], "Zr": [[4.181, 0.204, 9.748], [9.485, 8.496, 8.24], [7.635, 2.79, 6.036], [8.976, 5.463, 7.482], [7.004, 0.053, 8.022], [8.79, 5.178, 0.448], [6.695, 9.433, 1.697], [0.933, 3.994, 2.363], [9.388, 1.322, 3.109], [4.651, 0.646, 5.77], [3.675, 3.821, 0.594], [8.238, 8.758, 5.191], [9.024, 1.981, 10.13], [5.152, 7.569, 6.939], [1.03, 3.912, 5.811]]}}, "run_times": ["melt and quench on the learned potential PET-MAD-S 1.6 (with VASP's single points, to correct its pressure), 6 runs (97 to 100 atoms): 4,311 to 6,505 s each on 4 vCPUs (AMD EPYC).", "r²SCAN+rVV10 relaxation in VASP, 6 runs (97 to 100 atoms): 360 to 497 s each on 16 vCPUs (AMD EPYC).", "r²SCAN response to a field in VASP, 4 runs (97 to 100 atoms): 655 to 1,665 s each on 16 vCPUs (AMD EPYC, Intel Xeon).", "r²SCAN+rVV10 force constants in VASP, 4 runs (97 to 100 atoms): 388 to 711 s each on 16 vCPUs (AMD EPYC).", "r²SCAN+rVV10 elastic constants in VASP, 6 runs (97 to 100 atoms): 600 to 1,124 s each on 16 vCPUs (AMD EPYC, Intel Xeon).", "HSE06 levels in VASP, 4 runs (97 to 100 atoms): 136 to 235 s each on 16 vCPUs (AMD EPYC).", "r²SCAN optical spectrum in VASP, 4 runs (97 to 100 atoms): 742 to 941 s each on 16 vCPUs (AMD EPYC, Intel Xeon)."]}